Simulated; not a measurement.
{"formula": "TaNb2W2", "space_group": "Cmcm", "property": "optical response and colour of a metal", "method": {"name": "r²SCAN", "program": "dft", "known_error": "In our tests on 21 metals, its reflectance near 633 nm missed the measured one by 4 percentage points in the median, but by 19 to 28 in copper, TiN and AuAl₂, and in an earlier test by 38 in VN."}, "notes": ["The spectrum is that of independent particles, without local fields or spin–orbit coupling. The free electrons' damping isn't calculated, but taken as 0.1 eV. The transitions between bands are smeared by 0.1 eV, and their lifetimes, which would smooth peaks and dips, are left out.", "A reflectance is a flat surface's at normal incidence, and the colour is that of its mirror reflection in daylight. They and ε are means over polarisations. The film is free-standing and has that mean ε, and the sunlight is AM1.5G. The sphere is far smaller than the wavelength, and a value for a range is a mean over photon energy.", "The lowest plasmon is taken as the first energy at which ε₁ rises through zero with an ε₂ under 2, or under 5 if that zero is sharp. The strongest peak of energy loss can lie far higher. Over 8 eV ε₁ often grazes zero, so the plasmon can be many eV wide, and another zero could have counted. Its energy hasn't been tested against measurement."], "values": {"unscreened_plasma_energy_of_free_electrons_eV": 6.94, "least_unscreened_plasma_energy_over_polarisations_eV": 6.16, "polarisation_of_plasmon_and_onset": "along a", "lowest_plasmon_eV": 14.48, "interband_onset_eV": null, "reflectance_percent": {"450 nm": 53, "550 nm": 55, "633 nm": 58, "650 nm": 59}, "permittivity_at_633_nm": {"ε1": -3.2, "ε2": 22}, "interband_ε2": {"0.5 eV": 69, "0.75 eV": 33, "1 eV": 20, "1.25 eV": 18, "1.5 eV": 21, "2 eV": 21, "3 eV": 20, "5 eV": 23}, "plasmonic_quality_−ε1/ε2_at_633_nm": 0.15, "colour_CIELAB": {"L*": 79, "a*": 1, "b*": 2, "C*": 2}, "sunlight_absorbed_by_an_opaque_piece_percent": 34, "daylight_through_a_10_nm_film_percent": 21, "width_of_hyperbolic_range_eV": 0.0, "absorption_of_a_small_sphere_in_water_um2_per_um3": {"400 to 700 nm": 12, "700 to 1350 nm": 4.7}, "mean_interband_ε2_from_800_to_2500_nm": 28}, "structure": {"cell": {"a": 3.236, "b": 22.89, "c": 4.599}, "sites": [["Ta", "4c", 0, 0.1477, 0.25], ["Nb", "4c", 0, 0.7526, 0.25], ["Nb", "4c", 0, 0.9502, 0.25], ["W", "4c", 0, 0.3509, 0.25], ["W", "4c", 0, 0.5494, 0.25]], "relaxed_in": "r²SCAN", "starting_structure": "a calculated one from the Alexandria database"}, "ground_state": {"method": "r²SCAN", "program": "dft", "energy_above_hull_meV_per_atom": 23, "magnetic_order": "none"}, "notes_on_the_results": {"notes": ["The free electrons' plasma energy is 6.94 eV (7.7 along a, 6.2 along b and 6.9 along c). The plasmon is given for light polarised along a, where the crystal conducts best. That polarisation's ε₁ first rises through zero at 2.35 eV, but with an ε₂ of 20 that is too damped to count as a plasmon. The lowest zero that is sharp, or has little loss, is the plasmon at 14.48 eV.", "Up to 8 eV, the mean ε₂ of the transitions between bands has local peaks of 23 at 1.8 eV and 23 at 5.0 eV. For light polarised along a, the ε₂ of the transitions between bands is already over 1 at 0.3 eV, the lowest energy that is looked at, so no onset is given. A clear window, in which it stays under 1 just above the plasmon, is looked for only where the plasmon lies under 5 eV.", "At 633 nm, depending on the polarisation, it reflects 58% along a, 59% along b and 57% along c, a contrast of 2 points.", "Between 0.5 and 5 eV, a small sphere of it in water absorbs with its most prominent peak at 3.88 eV, where its cross-section for each volume is 27 μm² per μm³ and ε is 0.95 + 14i for the polarisation that absorbs most. The sphere's plasmon needs ε₁ near −3.5 and a small ε₂.", "From 3.60 eV to 3.76 eV, ε₁ is negative for one polarisation and positive for another, and that is the widest of several such stretches. But to count as hyperbolic it has to be larger in size than ε₂ in both, and no such range is 0.05 eV wide. Within that stretch it comes nearest at 3.71 eV, where ε is 0.10 + 14i along a, −0.38 + 15i along b and 0.35 + 15i along c."]}, "run_times": {"this_property": ["r²SCAN single point with independent-particle optics (10 atoms, 450 k-points, 101 empty bands, k·p interpolation between the k-points): 52 min on 4 vCPUs (AMD EPYC)."]}}